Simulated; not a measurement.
{"step": "CH2CO* → CH2C* + O*", "face": "NiSi(010)", "about": "Part of a network of reactions for the thermal atomic layer deposition of NiSi on itself. The slab was cut from the crystal at rev-vdW-DF2's lattice (a = 5.156, b = 3.364, c = 5.600 Å), and is 6.7 Å thick, with its lowest 40% of atoms held and Ni and Si outermost. In rev-vdW-DF2 its surface energy is 16% above that of the lowest face that was tried, (111), at chemical potentials midway between those of the film's equilibria with its two neighbouring solids. In rev-vdW-DF2's tests of this slab with Cl, CO and an adatom, a finer k-mesh than the energies' moved an energy of adsorption by up to 0.01 eV (0.9%), a wider cell (where the site was the same) by 0.05 eV (3.9%), and more held layers by 0.03 eV (2.3%), where the percentages are of those energies' mean size. Large adsorbates in the wide cell also shift the top atoms sideways, by up to 0.5 Å, which those tests don't cover. ", "method": "Plane-wave PAW DFT in our DFT code. rev-vdW-DF2 made the structures and vibrations, from starts that learned potentials proposed, and r²SCAN+rVV10, optB88-vdW and RPBE are single points on those structures. optB88-vdW is close kin to rev-vdW-DF2, so their agreement shows little, and RPBE has no dispersion, so it binds large fragments too weakly. A star marks what is adsorbed. Each fragment is alone in its cell on a clean face, where a film that grows is crowded and rough. Energies are electronic, with no zero-point energy unless they say so. The slab is Ni40Si40, with its lowest 32 atoms held, in a cell of 1.16 nm² by 22.5 Å, with a dipole correction. Its k-mesh is 2×2 shifted for structures and 3×3 shifted for energies, which are extrapolated from a Gaussian smearing of 0.2 eV. Each energy had a search for lower electronic states. rev-vdW-DF2's also tested for a magnet, and the other methods have spin only where it found one. Wavenumbers are with the slab held still, so by the reduced mass the stretch of a bond to one of its atoms is too low, by up to about half where that atom is much the lighter. Reactants and products are each at their lowest found, and apart, from runs that aren't among those timed here. Free molecules and solids were relaxed in rev-vdW-DF2 too, in cells and meshes of their own, and each method has one cutoff for them and the slab. Atoms count as bonded within 1.22 times the sum of their covalent radii plus 0.1 Å, and hollows of different stacking aren't told apart.", "search": "The learned potential PET-MAD began 18 scans and 40 guesses with the bonds half made, and refined the lowest, which it also tried at 24 other places. Another learned potential climbed from 32 copies of the lowest tops. DFT tried 4 of the lowest paths, and a lower one may exist. Moves between sites and conformers are taken to be faster than the step. One calculator jumped between all these structures, which is the likely cause of any warning on its trajectory's energy.", "known_errors": ["Against 15 barriers of small molecules on Ru, Rh, Ir and NiAl, derived from measurements (three are those of functionals that match molecular beams, one of them RPBE), the mean absolute error was 0.41 eV (46% of the mean size) in rev-vdW-DF2, 0.50 (55%) in r²SCAN+rVV10, 0.35 (39%) in optB88-vdW and 0.16 (18%) in RPBE. On average rev-vdW-DF2 put the 7 from the gas 0.56 eV (77%) too low, the 5 splittings on the surface 0.29 eV (31%) too low and the 3 recombinations 0.28 eV (22%) too high. In rev-vdW-DF2, 29 differences between them of over 0.2 eV (0.87 on average) were 58% off, and 86% had the right sign. So rev-vdW-DF2 missed our pass mark (0.2 eV and 25%, with differences under 50% off and 85% right in sign). RPBE met it. Trends between faces are barely tested. No measured case had a halogen, a precursor or a large ligand, or was on Mo or a silicide.", "A random 162 steps were searched again on PET-MAD alone, about three times as hard and from another seed. In rev-vdW-DF2 its top was over 0.1 eV lower (about 14% of a typical barrier) in 24, and that much higher in 11. Only 10 of the lower ones were converged saddles that lead to the products, and those were at most 0.5 eV lower.", "As a test of the program alone, VASP made r²SCAN+rVV10 single points on the same structures for 1099 steps of smaller fragments without spin. Its barriers differed from our DFT code's by a mean 0.004 eV (0.6% of their mean size), and by at most 0.03."], "outcome": "The top is a saddle that was converged on DFT's forces, with a negative curvature along its mode. DFT relaxations from its two sides gave the structures before and after it. Those could stop at 0.05 eV/Å, so either may be a shelf and no true minimum.", "top_above_the_reactants_eV": {"rev-vdW-DF2": 1.48, "r²SCAN+rVV10": 1.64, "optB88-vdW": 1.46, "RPBE": 1.47, "range": "0.18 eV, 12% of their mean size (0.18 eV without RPBE)"}, "top_above_the_free_molecule_eV": {"rev-vdW-DF2": -1.06, "r²SCAN+rVV10": -1.31, "optB88-vdW": -1.06, "RPBE": -0.17, "range": "1.14 eV, 127% of their mean size (0.25 eV without RPBE)", "signs": "agree"}, "reaction_energy_eV": {"rev-vdW-DF2": -0.83, "r²SCAN+rVV10": -0.87, "optB88-vdW": -0.91, "RPBE": -0.81, "range": "0.10 eV, 12% of their mean size (0.08 eV without RPBE)", "signs": "agree"}, "rates": {"about": "By transition-state theory, at kT/h over the highest in free energy of the top and the two sides, with no tunnelling, diffusion or count of equivalent paths. Where two fragments meet, a constant is per site, and is to be multiplied by both coverages. The adsorbate's atoms vibrate harmonically on a rigid slab, with imaginary modes and those under 50 cm⁻¹ raised to that, which understates the entropy of what is loosely bound.", "°C": [200, 300, 400], "forward": {"rev-vdW-DF2_zero_point_change_to_the_top_eV": -0.08, "rev-vdW-DF2_prefactor_over_the_top_at_300_°C_per_s": "9.1e+12", "log10_rate_constant_per_s": {"rev-vdW-DF2": [-2.1, 0.6, 2.5], "r²SCAN+rVV10": [-3.7, -0.7, 1.3], "optB88-vdW": [-1.8, 0.8, 2.7], "RPBE": [-2.0, 0.7, 2.6], "range": [1.9, 1.5, 1.4], "range_without_RPBE": [1.9, 1.5, 1.4]}}, "backward": {"rev-vdW-DF2_zero_point_change_to_the_top_eV": -0.04, "rev-vdW-DF2_prefactor_over_the_top_at_300_°C_per_s": "8.2e+12", "log10_rate_constant_per_s": {"rev-vdW-DF2": [-11.4, -7.1, -4.1], "r²SCAN+rVV10": [-13.4, -8.8, -5.5], "optB88-vdW": [-11.9, -7.6, -4.5], "RPBE": [-11.1, -6.9, -3.9], "range": [2.3, 1.9, 1.6], "range_without_RPBE": [2.0, 1.7, 1.4]}}, "from_the_gas": {"about": "Of an ideal gas that is trapped at every collision, and then either leaves or takes this step, on 15 sites a nm².", "collisions_per_site_and_s_at_10_Pa": [12000.0, 11000.0, 10000.0], "log10_chance_per_collision": {"rev-vdW-DF2": [0.0, 0.0, 0.0], "r²SCAN+rVV10": [0.0, 0.0, 0.0], "optB88-vdW": [0.0, 0.0, 0.0], "RPBE": [-3.7, -3.9, -4.0], "range": [3.7, 3.9, 4.0], "range_without_RPBE": [0.0, 0.0, 0.0]}}}, "in_rev-vdW-DF2": {"apart": {"CH2CO*": "C to 1 Ni; C to 1 Ni and 1 Si; O to 1 Si", "CH2C*": "C to 1 Ni and 2 Si; C to 1 Ni", "O*": "O to 2 Si"}, "along_the_path": {"before": {"eV_against_the_top_on_the_structures_mesh": -0.85, "parting_C4–O5_Å": 1.31, "bonded": "C to 1 Si (×2); O to 1 Si"}, "top": {"eV_against_the_top_on_the_structures_mesh": 0.0, "parting_C4–O5_Å": 1.86, "bonded": "C to 1 Si; C to 1 Ni and 2 Si; O to 1 Si"}, "after": {"eV_against_the_top_on_the_structures_mesh": -1.38, "parting_C4–O5_Å": 2.78, "bonded": "C to 1 Si; C to 1 Ni and 2 Si; O to 2 Si"}}, "at_the_top": {"bonds_to_the_slab_Å": {"C1–Si(s)": [2.0], "C4–Si(s)": [1.88, 2.29], "C4–Ni(s)": [2.04], "O5–Si(s)": [1.66]}, "own_bonds_Å": {"C1–H2": 1.1, "C1–H3": 1.1, "C1–C4": 1.48}, "bader_charge_e": -2.38, "bader_charges_e": {"C1": -0.51, "H2": 0.05, "H3": 0.03, "C4": -0.72, "O5": -1.22}, "work_function_eV": {"clean": 5.01, "with_it": 5.01}, "d_band_centre_of_the_bonded_atoms_when_clean_eV": -1.77, "largest_move_of_a_slab_atom_Å": 0.3, "wavenumbers_cm-1": "310i 172 206 276 365 424 558 633 745 942 1033 1083 1413 2936 3009", "structure_Å": "C1 0.00 0.00 1.80; H2 0.83 -0.16 2.50; H3 -0.98 -0.16 2.27; C4 0.15 1.12 0.84; O5 0.15 2.90 1.39; Si(s) 0.58 -1.03 0.19; Si(s) -1.41 1.66 -0.06; Ni(s) 1.93 0.82 -0.10; Si(s) 0.66 3.90 0.16"}}, "notes": ["No barrier was sought between the gas and its adsorbed state."], "run_times": ["a search for a fragment's poses with the learned potential PET-MAD (85 atoms): 370 s on 16 vCPUs (Intel Xeon).", "a search for a step's saddles with the learned potential PET-MAD (85 atoms): 990 s on 16 vCPUs (AMD EPYC).", "rev-vdW-DF2 search for a saddle and its ends in our DFT code, with the learned potential PET-MAD choosing the steps, 2 runs (85 atoms): 365 to 1,267 s each on 16 vCPUs (AMD EPYC, Intel Xeon).", "rev-vdW-DF2 relaxation of a slab in our DFT code (80 atoms): 40 s on 16 vCPUs (Intel Xeon).", "rev-vdW-DF2 single point on a slab in our DFT code, with a search for lower electronic states, 3 runs (80 to 85 atoms): 25 to 560 s each on 16 vCPUs (AMD EPYC, Intel Xeon).", "r²SCAN+rVV10 single point on a slab in our DFT code, with a search for lower electronic states, 2 runs (80 to 85 atoms): 195 to 243 s each on 16 vCPUs (AMD EPYC, Intel Xeon).", "optB88-vdW single point on a slab in our DFT code, with a search for lower electronic states, 2 runs (80 to 85 atoms): 48 to 105 s each on 16 vCPUs (AMD EPYC, Intel Xeon).", "RPBE single point on a slab in our DFT code, with a search for lower electronic states, 2 runs (80 to 85 atoms): 28 to 61 s each on 16 vCPUs (AMD EPYC).", "searches for saddles and their ends with a learned potential, and not DFT (85 atoms): 22 s on one shared H100.", "rev-vdW-DF2 force constants of an adsorbate by finite differences in our DFT code (85 atoms): 419 s on 16 vCPUs (AMD EPYC)."]}